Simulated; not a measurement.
{"formula": "RbTlMn2Br8", "space_group": "P-3", "property": "band gap", "method": {"name": "HSE06, without phonons or spin–orbit coupling, but for the values that name the coupling", "program": "our DFT code", "known_error": "In our tests on 44 magnetic insulators of 3d metals, HSE06 missed the measured gap, mostly an edge of absorption, by 0.7 eV on average, and was usually too wide."}, "notes": ["Whether the gap is direct is judged in the zone of the magnetic cell, which is twice as large as the crystal's primitive cell and folds its bands.", "That is with the moments along c, and is only an estimate, since a magnet's band edges may be other states in the two methods.", "The remaining notes are on the crystal's structure and ground state.", "r²SCAN+U+rVV10 can choose the wrong magnetic order, or give one to a crystal that really has none."], "values": {"band_gap_eV": 1.68, "gap_type": "indirect", "least_direct_gap_eV": 1.75, "band_gap_with_spin_orbit_eV": 1.67, "sizes_of_the_largest_moments_within_atomic_spheres_μB": {"Mn": 4.36}}, "structure": {"cell": {"a": 6.78, "c": 9.615}, "sites": [["Rb", "1a", 0, 0, 0], ["Tl", "1b", 0, 0, 0.5], ["Mn", "2d", "1/3", "2/3", 0.253], ["Br", "2d", "1/3", "2/3", 0.0001], ["Br", "6g", -0.0289, 0.3112, 0.3276]], "relaxed_in": "r²SCAN+U+rVV10 (U = 1.7 eV on Mn)", "starting_structure": "a calculated one from the Alexandria database"}, "ground_state": {"method": "r²SCAN+U+rVV10", "program": "our DFT code", "energy_above_hull_meV_per_atom": 73, "band_gap_eV": 1.05, "band_gap_with_spin_orbit_eV": 1.03, "magnetic_order": "antiferromagnetic"}, "repeats": [{"of": "a hybrid functional", "report": ["VASP repeated HSE06 on the ground state's structure, at the same band edges, and found a gap of 1.69 eV. It ran on a coarse k-mesh. Its gap is corrected by the change in our DFT code's from that mesh to a finer one, which is −0.01 eV and is included in that figure.", "Moments in HSE06: Mn 4.37 (4.35 before) μB, with a net moment of 0.00 μB per formula unit."], "run_times": {"this_calculation": ["Our DFT code, HSE06 single point with band energies (24 atoms, 2 k-points, bands at 2 k-points, spin-polarised): 44 s on 16 vCPUs (Intel Xeon)."]}}], "notes_on_the_results": {"notes": ["The gap with spin–orbit coupling is HSE06's, less the 0.01 eV that the coupling takes from the gap in r²SCAN+U+rVV10 on this structure."]}, "run_times": {"this_property": ["Our DFT code, HSE06 single point with band energies (24 atoms, 12 k-points, bands at 8 k-points, spin-polarised): 39 s on 32 vCPUs (AMD EPYC)."]}}